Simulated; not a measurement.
{"formula": "AgMg2AlS4", "space_group": "I-42m", "property": "surface energy and band edges", "of": {"face": "(0 0 1)", "termination": "half a plane of Mg, with 2 S at 1.37 Å beneath it as cut"}, "method": {"name": "r²SCAN on a slab, with HSE06 for the band edges that are marked so", "program": "dft", "known_error": "In our tests on ten faces, ionisation energies were on average 0.4 eV off in HSE06 and 0.8 in r²SCAN, and up to 1.1 and 1.7 too low (MgO), and seven faces' affinities 0.3 and 0.4 eV off on average, and up to 0.9 and 1.2; the surface energy is untested."}, "notes": ["The band edges are the crystal's own, and leave out the face's states in the gap.", "The cut leaves half of one plane on each side, and a face that ends in a whole plane can have very different values.", "The cut breaks 12.2 Mg–S (2.45 Å) bonds per nm², for the two new faces together.", "The slab is bare and stoichiometric. A learned potential (PET-OMat) chose its cut and starting positions, from which r²SCAN relaxed it, with its middle held. A reconstruction may have been missed.", "The remaining notes are on the crystal's structure and ground state.", "r²SCAN puts Cu's and Ag's filled d levels too high, so such a compound's gap is typically 0.6 to 1.1 eV too narrow, and can close."], "caution": "Some of these results are doubtful; see the notes after them.", "values": {"surface_energy_J_per_m2": 0.91, "ionisation_energy_eV": 7.25, "electron_affinity_eV": 4.31, "ionisation_energy_hse06_eV": 7.77, "electron_affinity_hse06_eV": 4.24, "gap_at_face_eV": 2.3, "filled_surface_states_above_valence_top_eV": 0.64, "tensile_surface_stress_averaged_over_directions_N_per_m": -1.2, "outer_atoms_move_out_from_slab_middle_A": {"Mg": -1.92}}, "structure": {"cell": {"a": 5.718, "c": 10.754}, "sites": [["Ag", "2a", 0, 0, 0], ["Mg", "4d", 0, 0.5, 0.25], ["Al", "2b", 0, 0, 0.5], ["S", "8i", 0.2264, 0.2264, 0.3772]], "relaxed_in": "r²SCAN", "starting_structure": "a calculated one, made by putting other elements into a structure from the Materials Project or the Crystallography Open Database and relaxing it with the learned potential PET-OMat", "slab": {"atoms": 32, "thickness_A": 21.5, "surface_cell": {"a": 5.72, "b": 5.72, "gamma": 90.0}}}, "ground_state": {"method": "r²SCAN", "program": "dft", "energy_above_hull_meV_per_atom": 9, "magnetic_order": "none"}, "notes_on_the_results": {"notes": ["Relaxing moves Mg atoms by up to 1.9 Å, so the values are of a face that has rearranged, and may no longer end as it was cut."]}, "run_times": {"this_property": ["The learned potential PET-OMat, first guess at the structure, which DFT may not use (8 atoms): 8 s on 4 vCPUs (Intel Xeon).", "The learned potential PET-OMat, screening and relaxations of candidate slabs, 3 runs (at most 128 atoms): from 75 s (1 face) to 8.5 min (13 faces) on 16 vCPUs (AMD EPYC), summing to 11 min.", "r²SCAN single point, 3 runs (cell with vacuum): from 15 s (40 atoms, 9 k-points) to 29 s (64 atoms, 8 k-points) on 16 vCPUs (AMD EPYC), summing to 64 s.", "r²SCAN single point, 10 runs: from 5 s (8 atoms, 54 k-points) to 1.7 min (48 atoms, 8 k-points, cell with vacuum) on 4 vCPUs, summing to 6.0 min.", "r²SCAN relaxation in a fixed cell (24 atoms, 9 k-points, cell with vacuum, 5 steps): 22 s on 4 vCPUs (AMD EPYC 9R45).", "r²SCAN relaxation in a fixed cell, 5 runs (cell with vacuum): from 10 s (24 atoms, 9 k-points, 5 steps) to 46 s (64 atoms, 6 k-points, 4 steps) on 16 vCPUs (AMD EPYC), summing to 2.0 min.", "r²SCAN single point with band energies, 3 runs (cell with vacuum): from 27 s (32 atoms, 16 k-points, bands at 28 k-points) to 91 s (64 atoms, 8 k-points, bands at 18 k-points) on 16 vCPUs (AMD EPYC), summing to 2.6 min.", "r²SCAN single point with band energies (8 atoms, 75 k-points, bands at 1 k-point): 8 s on 4 vCPUs (AMD EPYC).", "HSE06 single point with band energies (8 atoms, 75 k-points, bands at 1 k-point): 20 s on 16 vCPUs (AMD EPYC).", "HSE06 single point, 3 runs (cell with vacuum): from 1.9 min (24 atoms, 4 k-points) to 11 min (48 atoms, 3 k-points) on 16 vCPUs (AMD EPYC), summing to 15 min.", "Together these used 8.9 vCPU-hours.", "These runs were for 3 cuts of its faces together."]}}